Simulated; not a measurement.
{"material": "amorphous As₄₁Se₅₉", "nominal_atomic_percent": {"As": 41.0, "Se": 59.0}, "how_its_cells_were_made": "A learned potential (a NEP) cooled 6 melts of about 100 atoms (starting temperature 1200 K) at 0.7 K/ps, under 0.3 GPa, and another, PET-MAD, annealed them. VASP, in r²SCAN+rVV10 without spin, then relaxed each glass's atoms and volume at 0 K. The melts were cooled under a load, which was chosen to bring six trial glasses near their measured densities. So fast a quench leaves more disorder than a real glass has, and the composition may really crystallise or unmix.", "cell": "Number 4 of 6. One cell's values scatter about the glass's.", "atoms_in_the_cell": {"As": 42, "Se": 60}, "structure": {"method": "A learned potential's quench, last relaxed in r²SCAN+rVV10 by our DFT code.", "cubic_cell_side_angstrom": 14.367, "positions_angstrom": {"As": [[2.2, 2.92, 7.05], [11.01, 10.62, 12.16], [6.62, 4.05, 9.68], [4.94, 14.19, 11.65], [4.5, 1.22, 0.51], [3.1, 0.32, 10.08], [6.93, 8.48, 10.71], [10.77, 7.04, 8.35], [0.21, 12.67, 7.05], [8.21, 13.32, 5.37], [14.23, 7.66, 10.16], [5.22, 11.84, 5.37], [4.22, 11.51, 13.9], [13.43, 4.84, 8.11], [4.05, 4.94, 11.79], [10.77, 12.43, 4.11], [13.17, 13.18, 11.42], [4.85, 8.73, 7.68], [1.42, 2.12, 1.62], [4.42, 11.75, 11.37], [1.37, 9.9, 12.06], [9.44, 9.93, 6.29], [13.47, 1.9, 13.66], [11.48, 0.11, 7.35], [2.52, 13.93, 4.16], [7.36, 4.28, 1.78], [10.92, 14.17, 0.81], [2.38, 10.58, 4.82], [9.03, 5.38, 5.27], [1.42, 10.81, 8.29], [8.34, 7.33, 3.9], [0.93, 4.78, 3.96], [8.52, 13.91, 11.81], [10.96, 8.86, 1.65], [7.51, 13.63, 1.12], [8.64, 7.12, 13.77], [6.78, 2.69, 6.23], [0.58, 3.02, 10.26], [3.71, 7.95, 13.75], [3.31, 7.19, 4.07], [7.54, 11.74, 12.51], [13.49, 6.3, 1.48]], "Se": [[8.82, 4.76, 14.21], [14.23, 3.44, 6.31], [8.26, 10.58, 10.55], [5.61, 3.11, 11.69], [1.41, 6.7, 5.47], [8.59, 6.81, 11.34], [1.46, 5.88, 1.72], [12.04, 12.37, 2.08], [0.73, 9.59, 6.26], [2.39, 0.05, 0.8], [10.99, 7.81, 13.8], [9.12, 12.1, 7.27], [0.44, 4.72, 11.97], [3.58, 4.36, 5.64], [9.23, 0.37, 2.42], [6.83, 0.12, 10.2], [3.32, 8.52, 11.41], [1.95, 1.65, 11.71], [5.99, 13.92, 6.28], [2.01, 10.68, 14.27], [5.7, 0.24, 2.39], [13.33, 8.7, 2.04], [8.89, 3.68, 3.6], [10.68, 9.43, 8.3], [5.12, 5.97, 9.87], [2.29, 4.25, 9.06], [11.46, 10.28, 4.91], [9.44, 11.36, 13.93], [12.15, 1.81, 1.33], [10.93, 2.41, 6.73], [5.26, 6.1, 13.54], [10.25, 6.76, 2.62], [12.97, 5.18, 3.57], [4.87, 2.66, 4.69], [6.56, 6.35, 2.58], [3.55, 3.24, 1.45], [7.68, 0.85, 13.68], [5.38, 11.1, 7.64], [7.37, 11.45, 4.16], [13.71, 0.11, 8.45], [2.18, 12.56, 10.86], [12.0, 0.84, 12.08], [11.9, 7.15, 10.5], [7.0, 5.05, 6.55], [5.5, 9.47, 14.24], [13.84, 9.99, 9.46], [14.31, 8.05, 12.59], [2.4, 13.58, 6.59], [2.44, 9.12, 2.95], [12.61, 6.7, 6.82], [11.15, 12.36, 10.4], [5.42, 2.53, 8.22], [12.94, 11.61, 13.3], [12.77, 4.13, 13.0], [1.08, 12.15, 3.51], [5.12, 8.39, 5.32], [12.19, 14.15, 5.09], [11.36, 3.62, 8.67], [0.99, 1.4, 3.91], [7.15, 8.09, 8.31]]}}, "density": {"method": "The volume that VASP's r²SCAN+rVV10 gave after the learned potential's quench.", "known_error": "It was about 4% under the measured density in 32 chalcogenide glasses and films.", "g_per_cm3": 4.42}, "thermal_conductivity": {"method": "Calculated by the harmonic theory of Allen and Feldman, in r²SCAN+rVV10 without spin, by our plane-wave PAW DFT code. That relaxed the cell's atoms again at its volume, to 0.003 eV/Å, and found its force constants by perturbation theory, at 300 eV and Γ. They were interpolated to 4×4×4 wavevectors, with the long-ranged forces of the Born charges. A mode's diffusivity sums its couplings to the others by the heat flux, and we gave that sum's delta function a Gaussian's standard deviation of 0.37 meV, which is four spacings of the lower half of the modes. The modes have Bose–Einstein statistics, and the structure is frozen at every temperature. Anharmonicity, the long free paths of sound waves, any electrons' heat and a film's interfaces are left out.", "known_error": "It usually reads low, and it failed its check on changes. For about 35 chalcogenide glasses and films at room temperature, it gave a median of about 0.75 of the measured value, and 0.6 to 1.15 for eight in ten. Most bulk selenides read about 0.7, as did Ge₂Sb₂Te₅, the best-measured film, while one laboratory's films and two Te-rich glasses mostly read high. It followed the changes among bulk Ge–Ga–Se glasses, but among like tellurides it did worse than assuming none. Other temperatures are unchecked, and many such glasses soften or crystallise below 600 K.", "at_300_k_w_per_m_k": 0.153, "along_x_y_and_z_at_300_k_w_per_m_k": [0.149, 0.163, 0.147], "by_temperature_w_per_m_k": {"100 K": 0.135, "150 K": 0.145, "200 K": 0.149, "250 K": 0.152, "300 K": 0.153, "400 K": 0.154, "500 K": 0.155, "600 K": 0.155}}, "dielectric_response": {"method": "Perturbation theory in r²SCAN+rVV10 by our DFT code, on one shifted k-point, with the ions' part from the harmonic modes at Γ. One soft mode can dominate that part in a cell.", "known_error": "These weren't checked against measurements, and defect levels in a quenched cell's gap can inflate them. In 99 chalcogenide cells the electronic constant was a median 6% above that of a method in VASP, and the static one 9%.", "electronic_dielectric_constant": 8.28, "static_dielectric_constant": 11.5, "mean_born_charges_e": {"As": 1.65, "Se": -1.15}}, "run_times": ["r²SCAN+rVV10 relaxation, perturbation theory with a field and Allen–Feldman sums in our DFT code (102 atoms): 1,122 s on 16 vCPUs (AMD EPYC)."]}